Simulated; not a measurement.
{"formula": "Pt3Ge2", "space_group": "Pnma", "property": "lattice thermal conductivity", "of": {"temperature_K": 300}, "method": {"name": "the phonons' Boltzmann equation with three-phonon, four-phonon and isotope scattering but none by electrons, and wave-like tunnelling between branches, on forces from r²SCAN", "program": "The DFT code, phono3py 4.13 and FourPhonon 1.3, with our own scripts for the force constants", "known_error": "In our test on six metals, against the lattice's part in published calculations that have the electrons' scattering, three came within 15% and three were about 2 to 4 times too high, and four carbides and nitrides that we checked for their high values were 4 to 9 times too high."}, "notes": ["The conductivity is a mean over directions, for the perfect lattice as it is at 0 K, whether or not that survives to this temperature.", "The force constants were fitted to the forces in 36 randomly displaced supercells, without the long-range forces of Born charges, which need a gap.", "In r²SCAN the crystal has no gap, or one of under 0.1 eV. Heat that electrons carry, which is most of a good metal's, is left out, and so is their scattering of phonons. In our test, InAs, InSb and black phosphorus, whose calculated gaps are under 0.1 eV, came within 13% of their measured conductivities. Cu, TiC and θ-TaN came within 15% of the lattice's part in published calculations that have that scattering, but W was 4 times as high. Al was about 2 to 3.5 times as high as published even without it. TiN, HfN, TaC and NbC, which were checked for their high values, were 4 to 9 times as high as published lattice parts.", "The strongest bonds set the cubic forces' share, which says little of a loosely held atom.", "The carriers' medians are weighted by the heat that each mode carries, and that of the free path needn't be the product of the other two. These medians follow whichever modes still carry the heat, so more scattering can raise them.", "Branches are counted from the lowest at each wavevector.", "The phonons' mesh has 105 wavevectors, and a listed mode's share of the heat is that of all its equivalent wavevectors together. The modes nearest Γ also stand for the longer waves that the mesh misses, so their shares, and those of the lowest frequencies, depend on the mesh.", "Tunnelling between branches is in the conductivity, and is left out of the shares of the heat and of the medians.", "An element's sites are numbered in the order in which the structure lists them.", "The heat capacity and the diffusivity too are the vibrations' alone.", "The supercells' electrons are smeared by 0.2 eV, which weakens any anomaly that comes from the Fermi surface.", "Wavevectors q are in the reciprocal axes of the conventional cell.", "The values leave out spin–orbit coupling."], "caution": "Some of these results are doubtful; see the notes after them.", "values": {"conductivity_W_per_m_K": 1.3, "conductivity_by_axis_W_per_m_K": {"a": 1.1, "b": 1.5, "c": 1.2}, "isotopically_pure_conductivity_W_per_m_K": 1.3, "conductivity_in_100_nm_grains_W_per_m_K": 1.1, "conductivity_by_axis_within_one_100_nm_grain_W_per_m_K": {"a": 0.92, "b": 1.3, "c": 1.0}, "frequency_below_which_heat_is_carried_in_100_nm_grains_cm-1": {"50%": 40, "90%": 103}, "percent_of_heat_by_the_lowest_three_branches_in_100_nm_grains": 45, "lattice_thermal_diffusivity_mm2_per_s": 0.51, "isochoric_heat_capacity_MJ_per_m3_K": 2.48, "heat_carriers": {"median_free_path_nm": 15, "median_speed_km_per_s": 1.7, "median_lifetime_ps": 7.1, "percent_of_heat_capacity_that_carries_half_the_heat": 0.63}, "frequency_below_which_heat_is_carried_cm-1": {"50%": 38, "90%": 94}, "percent_of_heat_by_frequency_cm-1": {"0 to 40": 57, "40 to 60": 21, "60 to 80": 7, "80 to 100": 6, "100 to 120": 3, "120 to 140": 2, "over 140": 4}, "percent_of_heat_by_branch": {"1": 19, "2": 21, "3": 9, "4": 14, "5": 4, "6": 4, "7 to 120": 29}, "modes_that_carry_the_most_heat": [{"branch": 4, "at": "q = (1/3, 0, 0)", "equivalent_wavevectors": 2, "frequency_cm-1": 37, "speed_km_per_s": 3.9, "lifetime_ps": 16, "percent_of_heat": 6.6}, {"branch": 3, "at": "q = (0, 0, 1/7)", "equivalent_wavevectors": 2, "frequency_cm-1": 25, "speed_km_per_s": 3.5, "lifetime_ps": 27, "percent_of_heat": 5.9}, {"branch": 4, "at": "q = (0, 1/5, 0)", "equivalent_wavevectors": 2, "frequency_cm-1": 38, "speed_km_per_s": 3.9, "lifetime_ps": 8.7, "percent_of_heat": 3.4}, {"branch": 5, "at": "q = (1/3, 0, 1/7)", "equivalent_wavevectors": 4, "frequency_cm-1": 43, "speed_km_per_s": 3.4, "lifetime_ps": 6.4, "percent_of_heat": 3.1}, {"branch": 6, "at": "q = (0, 1/5, 1/7)", "equivalent_wavevectors": 4, "frequency_cm-1": 45, "speed_km_per_s": 3.3, "lifetime_ps": 7.2, "percent_of_heat": 3.0}, {"branch": 2, "at": "q = (1/3, 1/5, 1/7)", "equivalent_wavevectors": 8, "frequency_cm-1": 26, "speed_km_per_s": 1.7, "lifetime_ps": 12, "percent_of_heat": 2.5}, {"branch": 2, "at": "q = (1/3, 0, 0)", "equivalent_wavevectors": 2, "frequency_cm-1": 20, "speed_km_per_s": 2.1, "lifetime_ps": 19, "percent_of_heat": 2.4}, {"branch": 1, "at": "q = (1/3, 0, 1/7)", "equivalent_wavevectors": 4, "frequency_cm-1": 20, "speed_km_per_s": 1.7, "lifetime_ps": 19, "percent_of_heat": 2.4}], "heat_capacity_weighted_anharmonic_linewidth_percent_of_frequency": 4.8, "cubic_forces_at_classical_thermal_displacements_percent_of_harmonic": 22, "four_phonon_percent_of_heat_carrying_phonons_scattering": 13, "tunnelling_percent_of_conductivity": 24}, "structure": {"cell": {"a": 12.304, "b": 7.576, "c": 6.913}, "sites": [["Pt", "4c", 0.2152, 0.25, 0.1515], ["Pt", "4c", 0.2169, 0.25, 0.5936], ["Pt", "8d", 0.0889, 0.5593, 0.1272], ["Pt", "8d", 0.0911, 0.5583, 0.6241], ["Ge", "4c", 0.0063, 0.25, 0.1271], ["Ge", "4c", 0.0088, 0.25, 0.6216], ["Ge", "8d", 0.2462, 0.0243, 0.8744]], "relaxed_in": "r²SCAN", "starting_structure": "a measured one from the Crystallography Open Database"}, "ground_state": {"method": "r²SCAN", "program": "dft", "energy_above_hull_meV_per_atom": 5, "magnetic_order": "none"}, "notes_on_the_results": {"notes": ["The conductivity would be 13% higher without four-phonon scattering, and unchanged in the relaxation-time approximation.", "Our own correction for the longest sound waves, which phono3py's mesh samples poorly, gives 14% of the conductivity.", "The grains' walls are taken to scatter every phonon. The conductivity in grains includes 0.30 W/(m K) of tunnelling, which was calculated again with the walls' scattering added to the modes' widths. The values by axis within one grain include tunnelling.", "Tunnelling isn't calculated again for the mean values without four-phonon scattering and with one isotope of each element, but is held at 0.30 W/(m K).", "By the fitted force constants, the lowest optical mode at Γ is 36 cm⁻¹, with 77% of its kinetic energy on Pt (41% on Pt4 and 35% on Pt3) and 23% on Ge (18% on Ge3); and the lowest mode of the waves that double the cell, at q = (1/2, 0, 0), is 22 cm⁻¹, moving the atoms mostly along c, with 82% of its kinetic energy on Pt (31% on Pt3 and 27% on Pt4) and 18% on Ge. Under 40 cm⁻¹ the fit can be off by tens of cm⁻¹, and can hide a weak instability. A mode can be low because its atoms are heavy, so these shares needn't show which atom is held most loosely.", "At 300 K its phonons are strongly damped. Heat then also shifts their frequencies, which is left out, and can change the value by a third or more.", "A separate calculation of its harmonic spectrum, by frozen waves, found no imaginary mode at its own wavevectors."]}, "run_times": {"this_property": ["Drawing of randomly displaced supercells: 3 s on 4 vCPUs (AMD EPYC).", "r²SCAN single point, 40 runs: from 93 s (120 atoms, 16 k-points) to 4.6 min (200 atoms, 12 k-points) on 16 vCPUs (AMD EPYC), summing to 1.7 h.", "phono3py and FourPhonon, phonon Boltzmann transport with three-phonon scattering and randomly sampled four-phonon processes, after a fit of force constants to given forces (40 atoms, 105 three-phonon q-points): 9.8 min on 16 vCPUs (AMD EPYC).", "Together these used 30 vCPU-hours."]}}